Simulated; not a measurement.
{"formula": "RuGa2", "space_group": "Fddd", "property": "point defect", "of": {"defect": "interstitial H"}, "method": {"name": "HSE06 supercell at one k-point, with the atoms held where r²SCAN left them after a search in PBEsol, and corrected for its size", "program": "VASP 6.6.1, with our DFT code for the band gap and the permittivities, and pydefect 0.10.1 for the correction", "known_error": "Hydrogen's levels were 0.09 eV from measured ones on average in eight semiconductors."}, "notes": ["Charges from +1 to −1 were calculated, in a supercell of 48 atoms whose images lie 9.5 Å apart. There, at one mean-value k-point, away from Γ, VASP relaxed eleven defect structures with PBEsol, and then, with r²SCAN, the best at each charge that the defect held. A relaxation stops, often at its first step in the second functional, once it is predicted to gain under 4 meV more in the first or 8 meV in the second, and that gain is counted. One that runs out of steps may have up to 50 meV left. The size correction (after Kumagai and Oba) uses a static permittivity of 39 to 95 by axis.", "This method can miss carriers that trap themselves on low-spin Co in its oxides, so it may miss one on Ru here, and a shallow level may in truth be deep.", "Only the nearest neighbours are listed, so longer bonds may be left out.", "A shallow level's depth isn't the hybrid's own, since the model takes its mass and permittivity from the study in r²SCAN.", "The remaining notes are on the crystal's structure and ground state.", "In an intermetallic compound, boride, carbide or silicide of a transition metal, the gap in r²SCAN can be too wide as well as too narrow."], "caution": "Some of these results are doubtful; see the notes after them.", "values": {"host_band_gap_eV": 0.58, "stable_charges": [1, 0], "transition_levels": [{"charges": "+1/0", "above_valence_band_eV": 0.58, "below_conduction_band_eV": 0.0, "kind": "shallow donor"}]}, "structure": {"origin_choice": 2, "cell": {"a": 4.726, "b": 8.186, "c": 8.682}, "sites": [["Ru", "8a", 0.125, 0.125, 0.125], ["Ga", "16f", 0.125, 0.4556, 0.125]], "relaxed_in": "r²SCAN", "starting_structure": "a calculated one from the Materials Project"}, "ground_state": {"method": "r²SCAN", "program": "our DFT code", "energy_above_hull_meV_per_atom": 0, "magnetic_order": "none"}, "notes_on_the_results": {"notes": ["VASP then ran HSE06 on two of the defect's structures and on the perfect cell, with the atoms held. Those are the states that were stable in r²SCAN or might become so, and the hybrid hasn't tested any other charge. The valence-band top is the perfect cell's highest level, moved by r²SCAN's step from its k-point to the true top, and the gap of 0.6 eV is HSE06's by our DFT code.", "As the Fermi level rises through the gap, the defect's charge goes from +1 to 0. (+1/0) is shallow: no deeper state of its electron was found, and a hydrogen-like model with a calculated band mass of 2.3 free-electron masses binds it by under 0.01 eV. No negative state was found to be stable in the gap.", "Counting from the valence-band top, the study from r²SCAN's energies, in the same gap, has (+1/0) shallow, under 0.01 eV from the conduction-band bottom by a hydrogen-like model.", "At a charge of +1, it has 2 Ru at 1.75 to 1.78 Å and 2 Ga at 1.92 Å.", "In HSE06 some of the charge is in a band at a charge of 0, so that state is left out.", "These further numbers aren't settled. A state at a charge of 0 isn't counted, since some of the charge is in a band. If it is counted, then by HSE06's own states, at +1 and 0, (+1/0) lies 0.03 eV inside the conduction band. The energy of so spread an electron depends on the cell. At its one k-point, the perfect crystal's lowest empty level lies 0.38 eV above the conduction-band bottom, and the electron gains up to 0.19 eV by exchange with itself."]}, "run_times": {"this_property": ["Our DFT code, r²SCAN single point (6 atoms, 5×5×5 k-mesh): 5 s on 4 vCPUs (AMD EPYC).", "Our DFT code, HSE06 single point with band energies (6 atoms, 6×6×6 k-mesh, bands at 5 k-points): 66 s on 16 vCPUs (AMD EPYC).", "Our DFT code, r²SCAN single point with band energies (6 atoms, 6×6×6 k-mesh, bands at 4 k-points): 6 s on 4 vCPUs (AMD EPYC).", "Our DFT code, r²SCAN DFPT Γ-point phonons, permittivity and Born charges with their ground state (6 atoms, 256 k-points, 11×11×11 k-mesh for the density and further k-points of its own for the field's response): 62 s on 16 vCPUs (AMD EPYC).", "pydefect, finite-size charge corrections, 12 runs: 2 to 3 s each on 4 vCPUs (AMD EPYC), summing to 34 s.", "Its runs, timed or not, include those on the perfect crystal, and the semilocal search for the defect's structures."]}}